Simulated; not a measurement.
{"formula": "Ge5Si11", "space_group": "P1", "property": "doping limits", "method": {"name": "r²SCAN supercells of the charged native defects, at one k-point, corrected for their size, and set against HSE06's band edges", "program": "VASP 6.6.1, with our DFT code for the band edges and the permittivity, and pydefect 0.10.1 for the correction", "known_error": "Where two crystals' limits differed by 0.75 eV or more, the one with the lower value had reached the higher measured carrier density in 26 of 26 p-type pairs, mostly against three oxides, and 36 of 47 n-type ones, and in wide gaps the limits can be too hopeful by 0.7 eV or more."}, "notes": ["A limit is the Fermi level at which the first of these native defects costs nothing, and says nothing of whether a dopant dissolves or is shallow."], "values": {"host_band_gap_eV": 1.08, "p_type_limit_above_valence_band_eV": -1.5, "n_type_limit_below_conduction_band_eV": -0.99, "growth_for_these_limits": "the only one that competing phases leave"}, "structure": {"cell": {"a": 6.746, "b": 10.303, "c": 10.304, "alpha": 81.78, "beta": 83.73, "gamma": 70.9}, "sites": [["Ge", "1a", 0, 0, 0], ["Ge", "1a", 0.0012, 0.2508, 0.2502], ["Ge", "1a", 0.0026, 0.8747, 0.3741], ["Ge", "1a", 0.3693, 0.6746, 0.7389], ["Ge", "1a", 0.3714, 0.4253, 0.4812], ["Ge", "1a", 0.3719, 0.0438, 0.6136], ["Ge", "1a", 0.4946, 0.4347, 0.6924], ["Ge", "1a", 0.5025, 0.1852, 0.4356], ["Ge", "1a", 0.8723, 0.7317, 0.5513], ["Ge", "1a", 0.8784, 0.3564, 0.674], ["Si", "1a", 0.0007, 0.6251, 0.1264], ["Si", "1a", 0.0001, 0.375, 0.8794], ["Si", "1a", 0.3711, 0.2931, 0.8656], ["Si", "1a", 0.3738, 0.547, 0.1103], ["Si", "1a", 0.3793, 0.17, 0.2312], ["Si", "1a", 0.3799, 0.7965, 0.3584], ["Si", "1a", 0.379, 0.9192, 0.9876], ["Si", "1a", 0.4967, 0.8105, 0.562], ["Si", "1a", 0.4994, 0.3132, 0.0637], ["Si", "1a", 0.4984, 0.0608, 0.8182], ["Si", "1a", 0.5018, 0.9369, 0.188], ["Si", "1a", 0.502, 0.5654, 0.3093], ["Si", "1a", 0.5016, 0.6868, 0.9424], ["Si", "1a", 0.8707, 0.2367, 0.0467], ["Si", "1a", 0.8692, 0.9836, 0.7971], ["Si", "1a", 0.8729, 0.8577, 0.1716], ["Si", "1a", 0.8732, 0.4874, 0.2966], ["Si", "1a", 0.874, 0.608, 0.9261], ["Si", "1a", 0.878, 0.1089, 0.4239], ["Si", "1a", 0.9922, 0.7503, 0.7564], ["Si", "1a", 0.9958, 0.4991, 0.4983], ["Si", "1a", 0.9956, 0.1209, 0.6269]], "relaxed_in": "r²SCAN", "starting_structure": "a calculated one from the Open Quantum Materials Database"}, "ground_state": {"method": "r²SCAN", "program": "our DFT code", "energy_above_hull_meV_per_atom": 7, "magnetic_order": "none"}, "notes_on_the_results": {"notes": ["The limits are from vacancies of Ge and Si; the vacancies of whole Ge₂ and Ge₆ groups; interstitial Ge and Si; the antisites Ge on Si and Si on Ge. Of the sites of Ge and Si, only three each were calculated. Net charges are in brackets, with any spin. The elements' usual charges are no guide here, so each is taken with its electrons paired at growing charges of both signs, up to one that is too great for it, and beyond 4 only as far as its ions' full charges lead. Unpaired electrons are tried where one of those states has a level for them. A listed state needn't be the defect's stable one anywhere in the gap, and at a high charge may include carriers that the host traps beside it. A defect that rebuilds its bonds in a way that wasn't calculated may cost less, which would make a limit too hopeful. No group was calculated as an interstitial. The supercell has 64 atoms, and its images lie 10.3 Å apart. There, at one mean-value k-point, away from Γ, VASP relaxed 159 defect structures with PBEsol, and then, with r²SCAN, each defect's best at each charge that it held. A relaxation stops, often at its first step in the second functional, once it is predicted to gain under 4 meV more in the first or 8 meV in the second, and that gain is counted. One that runs out of steps may have up to 50 meV left. The size correction (after Kumagai and Oba) uses a static permittivity of 12.6 to 12.7 by axis.", "Aligned by the mean electrostatic potential, HSE06's valence-band top lies 0.22 eV below r²SCAN's, and its conduction-band bottom 0.11 eV above r²SCAN's, whose gap is 0.75 eV with the supercell's settings. The chemical potentials are bounded by the crystal's competing phases, calculated in our DFT code with r²SCAN at 0 K. Any lower form of its own formula is ignored. These energies put the crystal 7 meV per atom above its competing phases of other formulas, which is within the functional's error, so it is taken as level with them, which narrows the chemical potentials' range or fixes them.", "p-type limit: −1.50 eV, counted from the valence-band top into the gap, and so inside the band. Only with the Fermi level there would interstitial Ge (2+) cost nothing. This is with chemical potentials, counted from the elements at 0 K, of 0.00 eV for Ge and 0.00 eV for Si, in equilibrium with elemental Ge and elemental Si.", "In that growth, with the Fermi level at the valence-band top, the formation energies, in the order in which the donors would pin it, are 3.00 eV for interstitial Ge (2+), 3.06 eV for interstitial Si (2+), 3.37 eV for the Si vacancy (2+), 3.93 eV for the Ge vacancy (2+), 3.00 eV for the Ge vacancy (+, spin 1/2), 3.14 eV for the Si vacancy (+, spin 1/2), 6.73 eV for the Ge₂ vacancy (2+), 14.66 eV for the Ge₆ vacancy (4+), 14.39 eV for the Ge₆ vacancy (3+, spin 1/2), 6.36 eV for the Ge₂ vacancy (+, spin 1/2), 14.24 eV for the Ge₆ vacancy (2+) and 13.78 eV for the Ge₆ vacancy (+, spin 1/2). Where a defect costs more at a greater charge, by these energies it never takes that charge with the Fermi level in the gap. Interstitial Ge (2+) has 5 Ge at 2.53 to 2.87 Å and 5 Si at 2.53 to 2.86 Å.", "n-type limit: −0.99 eV, counted from the conduction-band bottom into the gap, and so inside the band. Only with the Fermi level there would the Si vacancy (4−) cost nothing. This is in the same growth.", "In that growth, with the Fermi level at the conduction-band bottom, the formation energies, in the order in which the acceptors would pin it, are 3.97 eV for the Si vacancy (4−), 4.02 eV for the Ge vacancy (4−), 3.25 eV for the Ge vacancy (3−, spin 1/2), 3.29 eV for the Si vacancy (3−, spin 1/2), 2.85 eV for the Si vacancy (2−), 2.90 eV for the Ge vacancy (2−, spin 1), 4.42 eV for interstitial Si (2−), 4.73 eV for the Ge₂ vacancy (2−), 13.21 eV for the Ge₆ vacancy (5−, spin 1/2), 2.79 eV for the Si vacancy (−, spin 3/2), 2.86 eV for the Ge vacancy (−, spin 3/2), 12.95 eV for the Ge₆ vacancy (4−, spin 1), 12.53 eV for the Ge₆ vacancy (3−, spin 1/2), 5.06 eV for the Ge₂ vacancy (−, spin 1/2), 12.61 eV for the Ge₆ vacancy (2−) and 12.94 eV for the Ge₆ vacancy (−, spin 1/2). Where a defect costs more at a greater charge, by these energies it never takes that charge with the Fermi level in the gap. Around the Si vacancy (4−), its nearest Si (at first 2.35 Å away) moves about 0.35 Å inwards, and its 3 nearest Ge (at first 2.39 Å away) move about 0.5 Å inwards.", "The Ge vacancy (4+), the Ge vacancy (3+), the Si vacancy (4+), the Si vacancy (3+), the Ge₂ vacancy (4+), the Ge₂ vacancy (3+), the Ge₆ vacancy (6+), the Ge₆ vacancy (5+), interstitial Ge (4+), interstitial Ge (3+), interstitial Si (4+), interstitial Si (3+), Ge on Si (2+), Ge on Si (+), Si on Ge (2+) and Si on Ge (+) are left out, since each doesn't hold that charge here, and takes electrons from the valence band or from distant atoms. The Ge₂ vacancy (4−), the Ge₂ vacancy (3−), interstitial Ge (2−), interstitial Ge (−), interstitial Si (4−), interstitial Si (−), interstitial Si (3−), Ge on Si (2−), Ge on Si (−), Si on Ge (2−) and Si on Ge (−) are left out, since each doesn't hold that charge here, and gives electrons to the conduction band or to distant atoms. Whether a defect holds a charge was tested only in PBEsol or r²SCAN, so a state that is left out might be held with the Fermi level between r²SCAN's band edge and HSE06's. Both limits lie beyond r²SCAN's own band edges, so such a state could pin the Fermi level sooner. A hole or an electron in a wide orbital that is made of a band's own states is taken to move with that band's edge from r²SCAN to HSE06. The formation energies above include that change, which is 0.88 eV for the Ge vacancy (2+), 0.44 eV for the Si vacancy (2+), 0.22 eV for the Si vacancy (+, spin 1/2), 0.88 eV for the Ge₂ vacancy (2+), 0.66 eV for the Ge₂ vacancy (+, spin 1/2), 0.88 eV for the Ge₆ vacancy (2+), 0.88 eV for the Ge₆ vacancy (4+), 0.44 eV for the Ge₆ vacancy (+, spin 1/2), 0.88 eV for the Ge₆ vacancy (3+, spin 1/2), 0.22 eV for the Ge vacancy (2−, spin 1), 0.66 eV for the Ge vacancy (4−), 0.33 eV for the Ge vacancy (3−, spin 1/2), 0.22 eV for the Si vacancy (2−), 0.66 eV for the Si vacancy (4−), 0.44 eV for the Si vacancy (3−, spin 1/2), 0.11 eV for the Ge₆ vacancy (4−, spin 1), 0.22 eV for the Ge₆ vacancy (5−, spin 1/2) and 0.22 eV for interstitial Si (2−). Far inside a band, a charge state that wasn't calculated can form first. So may one that the defect doesn't hold at the band's edge. Such a limit can therefore be too hopeful, by up to about 1 eV.", "The remaining notes are on the crystal's structure and ground state.", "At its size, the gap in r²SCAN is typically 20 to 40% too narrow, by our tests, and can be under half the real one."]}, "run_times": {"this_property": ["Our DFT code, r²SCAN single point (32 atoms, 18 k-points): 14 s on 16 vCPUs (AMD EPYC).", "Our DFT code, HSE06 single point with band energies (32 atoms, 16 k-points, bands at 7 k-points): 7.6 min on 32 vCPUs (AMD EPYC).", "Our DFT code, r²SCAN single point with band energies (32 atoms, 32 k-points, bands at 4 k-points): 20 s on 16 vCPUs (AMD EPYC).", "Our DFT code, r²SCAN DFPT Γ-point phonons, permittivity and Born charges with their ground state (32 atoms, 40 k-points, 105-point k-mesh for the density and further k-points of its own for the field's response): 24 min on 16 vCPUs (AMD EPYC).", "pydefect, finite-size charge corrections, 195 runs: 2 to 4 s each on 4 vCPUs, summing to 8.5 min.", "Its runs, timed or not, include those on the perfect crystal, and any on an element, but not those behind its hull of competing phases."]}}